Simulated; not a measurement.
{"formula": "Bi2AuSe2", "space_group": "P2_1/m", "property": "Bader charges", "method": {"name": "r²SCAN+rVV10, with Bader's analysis of the density", "program": "our DFT code", "known_error": "In our tests on over 100 crystals, our DFT code's and VASP's mean charges of an element differed by 0.01 e in the median, and by about 0.3 e at most, in perchlorates, where our DFT code's match a calculation with all the electrons."}, "notes": ["Sites are numbered by element in the order of the structure's list, and are given only where an element's atoms differ by 0.05 e or more.", "A Bader charge is not an oxidation state: in a salt it's usually smaller, and in an alloy it also counts how the atoms share the space.", "Our own script averages the atoms' charges, and gives any maximum of the density on a bond between two like atoms of a non-metal or metalloid to those atoms.", "Electrons between the atoms, as in an electride, count as an atom's unless the density has a maximum there.", "The values leave out spin–orbit coupling."], "caution": "The crystal's structure or ground state is in some doubt; see the notes after the results.", "structure": {"cell": {"a": 5.807, "b": 4.084, "c": 11.943, "beta": 100.43}, "sites": [["Bi", "2e", 0.1872, 0.25, 0.1303], ["Bi", "2e", 0.2875, 0.25, 0.5901], ["Au", "2e", 0.6622, 0.25, 0.9966], ["Se", "2e", 0.6627, 0.25, 0.2376], ["Se", "2e", 0.7865, 0.25, 0.5983]], "relaxed_in": "r²SCAN+rVV10", "starting_structure": "a calculated one from the Alexandria database"}, "values": {"mean_charges_e": {"Bi": 0.96, "Au": -0.43, "Se": -0.74}, "charges_of_unlike_sites_e": {"Bi1": 0.8, "Bi2": 1.11, "Se1": -0.67, "Se2": -0.81}, "mean_basin_volumes_Å3": {"Bi": 26.1, "Au": 25.3, "Se": 30.9}}, "ground_state": {"method": "r²SCAN+rVV10", "program": "our DFT code", "energy_above_hull_meV_per_atom": 108, "magnetic_order": "none"}, "notes_on_the_results": {"notes": ["The remaining notes are on the crystal's structure and ground state.", "The crystal's relaxation moved far from the starting structure.", "Spin–orbit coupling takes the ground state's density of states at the Fermi level from 0.19 to 0.23 per eV per atom."]}, "run_times": {"this_property": ["Our DFT code, r²SCAN+rVV10 single point with Bader charges (10 atoms, 324 k-points): 19 s on 16 vCPUs (AMD EPYC)."]}}